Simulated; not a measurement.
{"formula": "Bi2PdAuO6", "space_group": "P2_1/c", "property": "magnetic ground state among collinear orders", "method": {"name": "r²SCAN", "program": "dft", "known_error": "On insulators without a U in our tests, it told rightly whether a magnet has a net moment or is an antiferromagnet in 124 of 135, missed measured ordered moments by 0.4 μB on average, and gave an order to 9 of 22 that really have none. Its competing phases and elements may have used any of our builds. Put on one zero, their energies agreed within 0.13 meV per atom in nine of ten, but about one magnetic run in fifty ended in another state."}, "notes": ["The moments are spins alone, and a site's is that within a sphere whose radius is about 0.4 of its atom's shortest bond.", "A label such as O2 counts that element's sites, in the structure's order.", "The values with spin–orbit coupling rest on a further run, with no atom moved and the spins started along c. All the others leave it out."], "caution": "Some of these results are doubtful; see the notes after them.", "structure": {"cell": {"a": 5.528, "b": 5.502, "c": 10.871, "beta": 119.91}, "sites": [["Bi", "4e", 0.2894, 0.0419, 0.7886], ["Pd", "2a", 0, 0, 0], ["Au", "2d", 0.5, 0, 0.5], ["O", "4e", 0.0866, 0.1044, 0.1946], ["O", "4e", 0.3273, 0.7065, 0.0924], ["O", "4e", 0.3228, 0.1798, -0.0035]], "relaxed_in": "r²SCAN", "starting_structure": "a calculated one from the Alexandria database"}, "values": {"magnetic_order": "antiferromagnetic", "kind_of_order_is_decided_in_this_method": true, "net_moment_μB_per_formula_unit": 0.0, "site_moments_μB": {"Pd": [0.45, -0.45], "O2": [0.1, -0.1], "O3": [0.04, -0.04]}, "with_spin_orbit": {"sizes_of_spin_moments_μB": {"Pd": 0.45}}, "without_it_on_the_same_k_points": {"sizes_of_spin_moments_μB": {"Pd": 0.45}}, "list_of_orders": [{"order": "the ground state's order (spins opposed in all of the Pd–Pd pairs at 5.46 Å)", "energy_meV_per_magnetic_atom": -14.1}, {"order": "no moments", "energy_meV_per_magnetic_atom": 0}]}, "ground_state": {"method": "r²SCAN", "program": "dft", "energy_above_hull_meV_per_atom": 114}, "notes_on_the_results": {"notes": ["By their coarse meshes of k-points, the list's energies can be several meV off.", "Spins are opposed in all of the Pd–Pd pairs at 5.50 Å and in all at 5.53 Å. The spins form (110) layers 1.8 Å apart, two up and two down.", "This is the lowest state found from 11 collinear starts. The list's distances and energies, per Pd, are from rougher runs with fewer k-points, on the structure to which parallel spins first relaxed. With the two compared states relaxed and with the full k-points, this state lies 25 meV per Pd below parallel spins.", "Parallel spins gain 19.6 meV per Pd over the state without moments, to which they first led, when they are relaxed from the opposed order's symmetrised structure and larger moments. That shifts atoms by up to 0.15 Å, and the gain includes any tilts or other moves that come with it. The comparison of the orders is with that state.", "The ground state's band edges weren't searched for again with spin–orbit coupling, so its gap with that may be too wide.", "Without a U, the gap in r²SCAN of a compound with moments on an open d shell can be several times too narrow."]}}